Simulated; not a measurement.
{"formula": "Na2Mn3PuS6", "space_group": "C2/m", "property": "magnetic ground state among collinear orders", "method": {"name": "r²SCAN", "program": "dft", "known_error": "On compounds of Ce, Yb and the actinides in our tests, it told rightly whether a magnet has a net moment or is an antiferromagnet in 29 of 41, and gave moments to 30 of 43 that have no magnetic order."}, "notes": ["The moments are spins alone, and a site's is that within a sphere whose radius is about 0.4 of its atom's shortest bond.", "A label such as Mn1 counts that element's sites, in the structure's order.", "The values with spin–orbit coupling rest on a further run, with no atom moved and the spins started along c. All the others leave it out. A small change in an actinide's spin doesn't show that the coupling matters little.", "A partly filled 5f shell has several states in r²SCAN, and a calculation can end in one that is up to 0.1 eV per atom above the lowest, with another gap and another ranking of the magnetic orders.", "The moments on plutonium are the spins alone, without the orbital moment, which opposes the spin and is usually as large or larger. The real moments on plutonium, and their order, may be quite different, or they may vanish. With five 5f electrons plutonium's real moment is about 1 μB at most, and with six it is zero, so a larger spin here doesn't mean a larger real moment.", "r²SCAN puts the filled 5f levels of plutonium too high and the empty ones too low, so the real gap may be much wider than r²SCAN's.", "The ground state's two gaps alone don't show whether spin–orbit coupling has inverted the bands."], "caution": "Some of these results are doubtful; see the notes after them.", "structure": {"cell": {"a": 6.55, "b": 11.4, "c": 6.61, "beta": 109.27}, "sites": [["Na", "4g", 0, 0.168, 0], ["Mn", "2c", 0, 0, 0.5], ["Mn", "4h", 0, 0.3357, 0.5], ["Pu", "2b", 0, 0.5, 0], ["S", "4i", 0.2646, 0, 0.2679], ["S", "8j", 0.2483, 0.1618, 0.7226]], "relaxed_in": "r²SCAN", "starting_structure": "a calculated one from the Alexandria database"}, "values": {"magnetic_order": "antiferromagnetic", "kind_of_order_is_decided_in_this_method": true, "net_moment_μB_per_formula_unit": 0.0, "site_moments_μB": {"Mn1": [4.32, -4.32], "Mn2": [4.28, -4.28], "Pu": [4.32, -4.32], "S2": [0.07, -0.07, 0.03, -0.03]}, "with_spin_orbit": {"sizes_of_spin_moments_μB": {"Mn": 4.3, "Pu": 4.08}}, "without_it_on_the_same_k_points": {"sizes_of_spin_moments_μB": {"Mn": 4.29, "Pu": 4.32}}, "list_of_orders": [{"order": "the ground state's order (spins opposed in all of the Mn2–Mn2 pairs at 3.74 Å, half of the Mn1–Mn2 pairs at 3.78 Å, all of the Mn1–Pu pairs at 3.82 Å, none at 5.38 Å and none of the Mn2–Pu pairs at 5.41 Å)", "energy_meV_per_magnetic_atom": -5.3}, {"order": "spins opposed in none of the Mn2–Mn2 pairs at 3.74 Å, all of the Mn1–Mn2 pairs at 3.78 Å, none of the Mn1–Pu pairs at 3.82 Å, none at 5.38 Å and none of the Mn2–Pu pairs at 5.41 Å", "energy_meV_per_magnetic_atom": -4.2}, {"order": "parallel spins", "energy_meV_per_magnetic_atom": 0}, {"order": "spins opposed in none of the Mn2–Mn2 pairs at 3.74 Å, all of the Mn1–Mn2 pairs at 3.78 Å, all of the Mn1–Pu pairs at 3.82 Å, all at 5.38 Å and all of the Mn2–Pu pairs at 5.41 Å", "energy_meV_per_magnetic_atom": 59}, {"order": "Mn opposed to Pu (spins opposed in none of the Mn2–Mn2 pairs at 3.74 Å, none of the Mn1–Mn2 pairs at 3.78 Å, all of the Mn1–Pu pairs at 3.82 Å, all at 5.38 Å and all of the Mn2–Pu pairs at 5.41 Å)", "energy_meV_per_magnetic_atom": 79}]}, "ground_state": {"method": "r²SCAN", "program": "dft", "energy_above_hull_meV_per_atom": 29}, "notes_on_the_results": {"notes": ["By their coarse meshes of k-points, the list's energies can be several meV off.", "Spins are opposed in all of the Mn2–Mn2 pairs at 3.75 Å and in half of the Mn1–Mn2 pairs at 3.77 Å. The spins form alternating (111) layers, 1.2 Å apart. The pairs that S bridges at over 140° are Mn–S–Pu at 5.37 Å (175°) and 5.40 Å (172°), all parallel.", "This is the lowest state found from 18 collinear starts. The list's distances and energies, per Mn or Pu atom, are from rougher runs with fewer k-points, on the structure relaxed from parallel spins. With the two compared states relaxed and with the full k-points, this state lies 6.0 meV per Mn or Pu atom below parallel spins. The list leaves out further states, from +12.2 up."]}}